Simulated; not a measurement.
{"formula": "V7Mo", "space_group": "R-3m", "property": "magnetic moments under pressure", "method": {"name": "r²SCAN, from cells of slightly less and more volume with the shape and atoms relaxed, at 0 K", "program": "dft", "known_error": "In our tests of r²SCAN on three strongly magnetic metals, the net moment's fall with pressure was within 12% of the measured one in two of them, but three times too small in YFe₂, and in 29 crystals whose d ln m/d ln V was 1 or more, another meta-GGA found no magnetic order in half, and typically differed by a factor of two in the rest."}, "caution": "The crystal's structure or ground state is in some doubt; see the notes after the results.", "values": {"log_moment_slope_with_log_volume": 9.22, "hydrostatic_bulk_modulus_GPa": 168}, "structure": {"cell": {"a": 8.443, "c": 10.607}, "sites": [["V", "6c", 0, 0, 0.1213], ["V", "18h", 0.167, 0.833, 0.2081], ["V", "18h", 0.1667, 0.8333, 0.9584], ["Mo", "6c", 0, 0, 0.3725]], "relaxed_in": "r²SCAN", "starting_structure": "a calculated one from the Alexandria database"}, "ground_state": {"method": "r²SCAN", "program": "dft", "energy_above_hull_meV_per_atom": 16, "magnetic_order": "antiferromagnetic"}, "notes_on_the_results": {"notes": ["With 2% less and more volume (steps of 0.02 in ln V), and the shape and atoms relaxed, in the same magnetic order, the pressure changes by +3.53 and −3.20 GPa, which is a bulk modulus of 168 GPa. Each 1% of volume changes a by 0.32% and c by 0.35%.", "The integral of the spin density's size, which is 0.59 μB per atom, changes by −19.30% when squeezed and by +17.56% when stretched, so d ln m/d ln V is 9.22.", "The remaining notes are on the crystal's structure and ground state.", "DFT often gives a metal weak moments that the real one lacks, so this one's may not be real."]}, "run_times": {"this_property": ["r²SCAN relaxation in a fixed cell, 7 runs (32 atoms, 6×6×6 k-mesh, spin-polarised): from 1.9 min (2 steps) to 4.5 min (4 steps) on 16 vCPUs (Intel Xeon), summing to 19 min."]}}